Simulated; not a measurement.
{"formula": "Li2TlLaO4", "space_group": "I-42m", "property": "spin–orbit splittings at the band edges", "method": {"name": "r²SCAN with spin–orbit coupling", "program": "dft", "known_error": "In our tests on 11 semiconductors with no atom heavier than tellurium, r²SCAN's split-off energies were typically 5% under the measured ones (in Carrier and Wei, arXiv:cond-mat/0403409), while its gaps are usually too narrow, and its spin splittings have had only one test against measurement (Sakano et al., arXiv:1205.3005)."}, "notes": ["The bands, and so the gap, were made self-consistent with spin–orbit coupling, with no atom moved.", "Coordinates of k are in the reciprocal axes of the conventional cell.", "The remaining notes are on the crystal's structure and ground state.", "The gap in r²SCAN is typically 20 to 30% too narrow, by our tests."], "values": {"r²SCAN_gap_without_the_coupling_eV": 2.34, "r²SCAN_gap_with_the_coupling_eV": 2.35, "valence_top_at": "near k = (0.02, 0.02, 1)", "conduction_bottom_at": "Γ", "valence_spin_splitting_meV": 11, "valence_spin_splitting_coefficient_α_eV_Å": 0.16, "conduction_spin_splitting_meV": 0, "conduction_spin_splitting_coefficient_α_eV_Å": "under 0.05"}, "structure": {"cell": {"a": 5.464, "c": 6.944}, "sites": [["Li", "4d", 0, 0.5, 0.25], ["Tl", "2a", 0, 0, 0], ["La", "2b", 0, 0, 0.5], ["O", "8i", 0.2334, 0.2334, 0.1715]], "relaxed_in": "r²SCAN", "starting_structure": "a calculated one from the Alexandria database"}, "ground_state": {"method": "r²SCAN", "program": "dft", "energy_above_hull_meV_per_atom": 40, "magnetic_order": "none"}, "notes_on_the_results": {"notes": ["Without the coupling, neither edge is a threefold level that lies clear of the other bands, so no split-off energy is given.", "Spins at the valence edge: the band's two branches lie 11 meV apart. The edge lies 0.034 Å⁻¹ from the zone-boundary point k = (0, 0, 1), where time reversal makes them meet, and 2.6 meV higher than the band there. Near that point they part by 2αk, with a linear coefficient α of 0.16 eV Å across [0 0 1] and next to nothing along it. The spins turn the opposite way to k as k goes round the point, in Dresselhaus's pattern. Their component along any one axis makes up at most 50% of their squared length, with each direction of k weighted by its splitting squared. Rashba's pattern makes up 0% of the spins' squared length, with the same weights.", "Spins at the conduction edge: the band's two branches lie within 1 meV of each other. Near Γ they have no splitting that is linear in k, or one with a coefficient under 0.05 eV Å."]}, "run_times": {"this_property": ["r²SCAN+SOC single point with band energies (8 atoms, 5×5×5 k-mesh, with a search for the band edges over many further k-points): 10 s on 16 vCPUs (Intel Xeon)."]}}